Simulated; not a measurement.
{"formula": "Hf4IrSi", "space_group": "P4/mcc", "property": "optical response and colour of a metal", "method": {"name": "r²SCAN", "program": "dft", "known_error": "In our tests on 21 metals, its reflectance near 633 nm missed the measured one by 4 percentage points in the median, but by 19 to 28 in copper, TiN and AuAl₂, and in an earlier test by 38 in VN."}, "notes": ["The spectrum is that of independent particles, without local fields or spin–orbit coupling. The free electrons' damping isn't calculated, but taken as 0.1 eV. The transitions between bands are smeared by 0.1 eV, and their lifetimes, which would smooth peaks and dips, are left out.", "A reflectance is a flat surface's at normal incidence, and the colour is that of its mirror reflection in daylight. They and ε are means over polarisations. The film is free-standing and has that mean ε, and the sunlight is AM1.5G. The sphere is far smaller than the wavelength, and a value for a range is a mean over photon energy.", "The lowest plasmon is taken as the first energy at which ε₁ rises through zero with an ε₂ under 2, or under 5 if that zero is sharp. The strongest peak of energy loss can lie far higher. Over 8 eV ε₁ often grazes zero, so the plasmon can be many eV wide, and another zero could have counted. Its energy hasn't been tested against measurement."], "values": {"unscreened_plasma_energy_of_free_electrons_eV": 2.59, "least_unscreened_plasma_energy_over_polarisations_eV": 2.28, "polarisation_of_plasmon_and_onset": "along c", "lowest_plasmon_eV": 16.31, "interband_onset_eV": null, "reflectance_percent": {"450 nm": 46, "550 nm": 51, "633 nm": 55, "650 nm": 55}, "permittivity_at_633_nm": {"ε1": -1.9, "ε2": 20}, "interband_ε2": {"0.5 eV": 94, "0.75 eV": 50, "1 eV": 32, "1.25 eV": 36, "1.5 eV": 26, "2 eV": 19, "3 eV": 11, "5 eV": 9.4}, "plasmonic_quality_−ε1/ε2_at_633_nm": 0.1, "colour_CIELAB": {"L*": 77, "a*": 1, "b*": 6, "C*": 6}, "sunlight_absorbed_by_an_opaque_piece_percent": 42, "daylight_through_a_10_nm_film_percent": 27, "width_of_hyperbolic_range_eV": 0.0, "absorption_of_a_small_sphere_in_water_um2_per_um3": {"400 to 700 nm": 17, "700 to 1350 nm": 5.1}, "mean_interband_ε2_from_800_to_2500_nm": 43}, "structure": {"cell": {"a": 6.499, "c": 5.457}, "sites": [["Hf", "8m", 0.1616, 0.3353, 0], ["Ir", "2a", 0, 0, 0.25], ["Si", "2c", 0.5, 0.5, 0.25]], "relaxed_in": "r²SCAN", "starting_structure": "a calculated one from the Alexandria database"}, "ground_state": {"method": "r²SCAN", "program": "dft", "energy_above_hull_meV_per_atom": 94, "magnetic_order": "none"}, "notes_on_the_results": {"notes": ["The free electrons' plasma energy is 2.59 eV (2.3 across c and 3.1 along c). The plasmon is given for light polarised along c, where the crystal conducts best. That polarisation's ε₁ first rises through zero at 1.12 eV, but with an ε₂ of 30 that is too damped to count as a plasmon. The lowest zero that is sharp, or has little loss, is the plasmon at 16.31 eV.", "For light polarised along c, the ε₂ of the transitions between bands is already over 1 at 0.3 eV, the lowest energy that is looked at, so no onset is given. A clear window, in which it stays under 1 just above the plasmon, is looked for only where the plasmon lies under 5 eV.", "The absorption of a small sphere of it in water has no strong, clear peak between 0.5 and 5 eV, but rises to 49 μm² per μm³ by 5 eV. The sphere's plasmon needs ε₁ near −3.5 and a small ε₂.", "From 5.70 eV to 7.12 eV, ε₁ is negative for one polarisation and positive for another, and that is the widest of several such stretches. But to count as hyperbolic it has to be larger in size than ε₂ in both, and no such range is 0.05 eV wide. Within that stretch it comes nearest at 6.20 eV, where ε is 1.3 + 7.8i across c and −1.6 + 8.7i along c."]}, "run_times": {"this_property": ["r²SCAN single point with independent-particle optics (12 atoms, 250 k-points, 243 bands, k·p interpolation between the k-points): 92 s on 4 vCPUs (AMD EPYC)."]}}